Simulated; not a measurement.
{"formula": "Nb6SnSb", "space_group": "Pm-3", "property": "Mössbauer parameters", "of": {"nucleus": "119Sn"}, "method": {"name": "r²SCAN", "program": "dft", "known_error": "In our tests its isomer shifts missed 27 measured ones by 0.12 mm/s on average, and its splittings were typically a quarter off, and too large for tin(II)."}, "notes": ["The parameters are for atoms at rest. Velocities are for the γ ray of 23.87 keV.", "The isomer shift is against CaSnO₃ or SnO₂, from the density at the nucleus by a straight line that is fitted to the measured shifts of 27 sites. How well it ranks similar crystals hasn't been tested.", "The values leave out spin–orbit coupling."], "values": {"sites": {"Sn": {"isomer_shift_mm_per_s": 1.38, "quadrupole_splitting_mm_per_s": 0}}}, "structure": {"cell": {"a": 5.293}, "sites": [["Nb", "6f", 0.253, 0, 0.5], ["Sn", "1a", 0, 0, 0], ["Sb", "1b", 0.5, 0.5, 0.5]], "relaxed_in": "r²SCAN", "starting_structure": "a calculated one, made by putting other elements into a structure from the Materials Project or the Crystallography Open Database and relaxing it with the learned potential PET-OMat"}, "ground_state": {"method": "r²SCAN", "program": "dft", "energy_above_hull_meV_per_atom": 0, "magnetic_order": "none"}, "notes_on_the_results": {"notes": ["By Löwdin's projections, Sn's valence shell holds 1.18 s and 3.03 p electrons. These counts move charge from anions to cations, so they compare only between sites with like neighbours, and to about 0.03 electron. In a few test crystals an s electron was worth about +3.6 mm/s of shift, and a p electron −0.4."]}, "run_times": {"this_property": ["r²SCAN single point with electric field gradients (8 atoms, 2,662 k-points): 8 s on 16 vCPUs (AMD EPYC).", "r²SCAN single point with electric field gradients (8 atoms, 1,372 k-points): 15 s on 4 vCPUs (AMD EPYC).", "r²SCAN single point (8 atoms, 686 k-points): 15 s on 4 vCPUs (AMD EPYC).", "Together these used 4.1 vCPU-minutes."]}}